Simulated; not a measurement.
{"formula": "Th2CoAu", "space_group": "P2_1/m", "property": "relaxed structure and formation energy", "method": {"name": "r²SCAN", "program": "our DFT code", "known_error": "On alloys and other crystals with few anions or none in our tests, it missed measured formation enthalpies by 0.05 eV per atom and volumes by 1.5% on average. Its competing phases and elements may have used any of our builds. Put on one zero, their energies agreed within 0.13 meV per atom in nine of ten, but about one magnetic run in fifty ended in another state."}, "notes": ["A learned potential took the relaxation's first steps, and DFT finished it. No distortion of lower symmetry was looked for, except any that an order of spins or orbitals brings, so the crystal may be unstable against one.", "The values with spin–orbit coupling rest on a further run, with no atom moved. All the others leave it out. In our tests on ThN and ThTe, the coupling raised the formation energy by 0.01 eV per atom in our DFT code, but by 0.06 and 0.03 in VASP.", "The hull is built from a list of measured and predicted phases of these elements, in the same method. Most of those were relaxed by a learned potential and then loosely by DFT, which in a few left the potential's cell as it was.", "In our tests the cohesive energies of 22 transition metals missed by 0.4 eV per atom on average, and a compound carries its elements' errors in proportion.", "In our tests the cohesive energies of Th to Cm missed by up to 1 eV per atom.", "The states at the Fermi level are averaged over about 0.1 eV.", "A label such as Th1 counts that element's sites, in the structure's order.", "Our list of phases has no other structure of this formula, so none was compared.", "r²SCAN puts the magnetic metals Cr, Fe and Co too low in energy beside many of their compounds, so one that has been made can seem unstable, most of all where that element is among its competing phases. In our tests, the formation energies of CoSb, Co₂P, Zr₂Co, HfCo₂, FeGe, FeSi and Cr₃Si lay about 0.1 to 0.2 eV per atom above measured ones, but those of Pt's alloys with Cr or Fe (CrPt₃, FePt, FePt₃ and Fe₃Pt) lay about as far below.", "Thorium has no stable isotope, so this crystal is radioactive."], "structure": {"cell": {"a": 5.913, "b": 4.241, "c": 8.103, "beta": 110.67}, "sites": [["Th", "2e", 0.2155, 0.25, 0.1601], ["Th", "2e", 0.249, 0.25, 0.7234], ["Co", "2e", 0.6908, 0.25, 0.039], ["Au", "2e", 0.688, 0.25, 0.5389]], "relaxed_in": "r²SCAN", "before_relaxation": {"source": "a guess, made by putting other elements into another crystal's structure, and relaxing or resizing it with learned potentials", "space_group": "P2_1/m", "cell": {"a": 5.894, "b": 4.24, "c": 8.144, "beta": 110.16}, "sites": [["Th", "2e", 0.2201, 0.25, 0.1592], ["Th", "2e", 0.2449, 0.25, 0.7233], ["Co", "2e", 0.684, 0.25, 0.0419], ["Au", "2e", 0.6877, 0.25, 0.5417]]}}, "values": {"formation_energy_eV_per_atom": -0.435, "energy_above_hull_meV_per_atom": 0, "cohesive_energy_eV_per_atom": 5.44, "band_gap_eV": 0.0, "states_at_fermi_level_per_eV_per_atom": 0.7, "unenhanced_sommerfeld_coefficient_mJ_per_K2_per_mol_of_atoms": 1.65, "density_g_per_cm3": 12.58, "volume_Å3_per_atom": 23.76, "magnetic_order": "none", "formation_energy_with_spin_orbit_eV_per_atom": -0.468, "band_gap_with_spin_orbit_eV": 0.0, "states_at_fermi_level_with_spin_orbit_per_eV_per_atom": 0.71, "dimensions_of_bonding": 3, "is_polar": false, "nearest_neighbours_Å": {"Th–Co": 2.8, "Au–Au": 2.97}, "neighbours": {"Th1": "4 Co (2 at 2.84, 1 at 2.90 and 1 at 3.29 Å), 3 Au (2 at 3.13 and 1 at 3.34 Å) and 7 Th (3 at 3.61, 2 at 3.65 and 2 at 3.84 Å)", "Th2": "3 Co (2 at 2.80 and 1 at 2.94 Å), 4 Au (3 at 3.12 and 1 at 3.42 Å) and 5 Th (1 at 3.61, 2 at 3.65 and 2 at 3.84 Å)", "Co": "7 Th at 2.80 to 3.29 Å and 2 Co at 3.00 Å", "Au": "2 Au at 2.97 Å and 7 Th at 3.12 to 3.42 Å"}, "lowest_mixture_of_other_formulas": [{"formula": "ThCo", "space_group": "Cmcm", "share_of_atoms": 0.5, "formation_energy_eV_per_atom": -0.168, "structure_is_from": "the Materials Project"}, {"formula": "ThAu", "space_group": "Pnma", "share_of_atoms": 0.5, "formation_energy_eV_per_atom": -0.666, "structure_is_by_analogy": true}], "energy_above_that_mixture_meV_per_atom": -18}, "notes_on_the_results": {"notes": ["The formation energy is relative to fcc Th, ferromagnetic fcc Co (lower in r²SCAN than its usual form) and fcc Au.", "The relaxed crystal is itself among the listed phases, one built by analogy with a form of Th₂FeAu.", "No state is clearly lower than this one, of those found from 11 collinear starts."]}, "run_times": {"relaxation_and_ground_state": ["The learned potential PET-OMat, first guess at the structure, which DFT may not use (8 atoms): 13 s on 4 vCPUs (AMD EPYC).", "Our DFT code, r²SCAN single point, 6 runs (8 atoms): from 10 s to 23 s (both of those: 240 k-points, light settings) on 4 vCPUs, summing to 2.0 min.", "Our DFT code, r²SCAN single point, 15 runs: from 8 s to 68 s (both of those: 8 atoms, 240 k-points, spin-polarised, light settings) on 16 vCPUs, summing to 8.2 min.", "Our DFT code, r²SCAN relaxation, 3 runs (8 atoms): from 24 s (200 k-points, spin-polarised, 8 steps) to 91 s (490 k-points, 5 steps) on 16 vCPUs, summing to 2.9 min.", "Our DFT code, r²SCAN single point with band energies (8 atoms, 240 k-points, bands at 324 k-points): 32 s on 16 vCPUs (Intel Xeon).", "Our DFT code, r²SCAN single point with density of states (8 atoms, 96 k-points, 768-point k-mesh for the density of states): 8 s on 16 vCPUs (AMD EPYC).", "Our DFT code, r²SCAN+SOC single point with density of states (8 atoms, 96 k-points, 768-point k-mesh for the density of states): 65 s on 16 vCPUs (Intel Xeon).", "Together these used 3.5 vCPU-hours."]}}